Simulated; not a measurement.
{"formula": "YNiC2", "space_group": "Amm2", "property": "sound speeds, the Debye temperature, and rough estimates of the thermal conductivity", "method": {"name": "Christoffel's equation for sound, starting from the crystal as relaxed in PBE+D3", "program": "dft", "run_in": "PBE+D3", "by_quantity": ["Debye temperature, longitudinal speed of sound, transverse speed of sound: PBE+D3, from the elastic constants"], "in_general": "The elastic constants, from strained cells in the ground state's own method, give the speeds and the Debye temperature. Cahill's model gives the conductivity of a glass, and Slack's formula a rough one for the crystal, with no scattering calculated and the anharmonicity guessed from Poisson's ratio. In our test on 51 measured crystals, with r²SCAN's elastic constants, Slack's was typically off by a factor of 2.6, either way. The ground state's own program gives the stresses. Our own scripts fit the elastic constants to them, and apply the published formulas."}, "structure": {"cell": {"a": 3.556, "b": 4.492, "c": 5.967}, "sites": [["Y", "2a", 0, 0, 0], ["Ni", "2b", 0.5, 0, 0.389], ["C", "4e", 0.5, 0.1525, 0.6998]], "relaxed_in": "PBE+D3", "starting_structure": "a calculated one from the Materials Project"}, "values": {"longitudinal_sound_speed_of_a_polycrystal_in_km/s": 7.13, "shear_sound_speed_of_a_polycrystal_in_km/s": 4.17, "Debye_mean_of_the_sound_speeds_in_km/s": 4.58, "highest_sound_speed_in_any_direction_in_km/s": 8.28, "lowest_sound_speed_in_any_direction_in_km/s": 3.82, "acoustic_impedance_of_a_polycrystal_in_MRayl": 42.6, "Debye_temperature_from_the_elastic_constants_in_K": 597, "least_lattice_thermal_conductivity_at_300_K_by_Cahill's_model_in_W/(m_K)": 1.31, "lattice_thermal_conductivity_at_300_K_by_Slack's_formula_in_W/(m_K)": null}, "notes_on_the_results": {"notes": ["Sound, from the elastic constants by the DFT code's PBE+D3: in a polycrystal 7.13 km/s lengthwise and 4.17 in shear, from a bulk modulus of 166 GPa, a shear modulus of 104 GPa and a density of 5.98 g/cm³. Its acoustic impedance is 42.6 MRayl.", "The three waves' speeds in km/s are 6.01, 4.01 and 3.82 along a; 8.20, 4.78 and 3.82 along b; 7.48, 4.78 and 4.01 along c. Over all directions they range from 3.82 to 8.28.", "Debye temperature: 597 K, from a mean speed of 4.58 km/s, which is over the single crystal's directions and weights the slowest waves most.", "Cahill's model gives 1.31 W/(m K) at 300 K for the conductivity that its lattice would have as a glass, which is roughly the least that it could have.", "In PBE+D3 it is a metal, whose electrons carry and scatter heat, so Slack's estimate is left out."]}, "run_times": {"this_calculation": ["PBE+D3 relaxation in a fixed cell for the elastic constants, 6 runs (4 atoms, 8,400 k-points): from 60 s to 2.0 min (both of those: 6 steps) on 16 vCPUs, summing to 9.2 min."]}}